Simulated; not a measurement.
{"pair": "Sc–Pd", "atomic_numbers": [21, 46], "series": ["Short-range repulsion between Sc and another atom", "Short-range repulsion between Pd and another atom"], "about": "The energy of two neutral atoms as they're pushed together, over that of the separate atoms in the same method. It sets how an ion scatters and slows in plasma etching, sputtering and implantation. Each value is that of the lowest electronic state found with the nuclei at rest. A real collision can be too fast to stay in that state, and can eject electrons, and in a solid the neighbours change the last few eV.", "method": "All-electron calculations in PySCF, spin-unrestricted, with scalar relativity (spin-free X2C), Gaussian nuclei, density fitting and no spin–orbit coupling. The basis is Dyall's uncontracted all-electron triple-zeta one, to which we added even-tempered diffuse functions, and d and f functions in its gaps. It has no counterpoise correction. Of the functionals, r²SCAN is the main one, and only ωB97M-V has a term for dispersion.", "search": "At each distance r²SCAN searched the spins and the numbers of filled σ, π, δ and φ orbitals, in the like double-zeta basis, with real orbitals and the symmetry C2v. It moved one electron at a time, tried the neighbouring distances' configurations and orbitals, and tried opposite spins on the two atoms. The other methods ranked up to twelve of its configurations within 2 eV of its lowest, in that basis. Its own lowest few and each of theirs were then run in the triple-zeta basis, where each method gives its lowest. They all start from r²SCAN's orbitals, so they can miss a state that it puts higher or lacks, as where Hartree–Fock would part the two spins further, or slide into another of the same symmetry. No solution's stability was tested, so one may be a saddle point, and too high. For each free atom, up to eight within 2 eV were run in every method. A d-block atom was also run from every high-spin filling of its s and d orbitals, and of their hybrids. Under about 100 eV, Hartree–Fock then made a like search of its own for the pair, and gives the lower of its two results. MP2 and CCSD(T) weren't run on that search's states.", "correlated_methods": "CCSD(T) is unrestricted MP2 in the triple-zeta basis, plus the difference between CCSD(T) and MP2 in the double-zeta one, without its highest empty orbitals. For the pair it's the lowest over the configurations that are lowest in r²SCAN, ωB97M-V or MP2. A run with an amplitude over 0.6 has broken down, and isn't counted, for the pair or for an atom. CCSD(T) also needs the same Hartree–Fock determinant in both bases. So under 100 eV it isn't given where a jump in the difference between their MP2 correlation energies suggests otherwise, as at about 0.2% of points. MP2 and CCSD(T) correlate the outer 29 of the 67 electrons, and are given only at distances where a gap still lies between those and the rest. In MP2 tests of four heavy pairs that freeze shallow shells, that raised the repulsion by up to 4% at 20 to 110 eV, and by up to 16% at a few eV.", "formulas": "ZBL, Kr–C and Molière aren't calculations of this pair. They're the general screened Coulomb formulas that simulators of sputtering and implantation use, with the last two on Firsov's screening length, as in SDTrimSP's manual (Mutzke et al., report IPP 2019-02).", "numerical_checks": "A sample of 89 pairs was searched again, about twice as widely. Atoms with open d shells are the hardest to search, and there is one such atom in 39 of those pairs, and two in 14. Of the sample's 1845 distances, the second search was over 0.05 eV lower at 5 (at worst by 0.08 eV, for Mg–La at 2.2 Å, or 4% of its energy of 2.11 eV), and the first at 4 (at worst by 0.12 eV, for Br–Zr at 2 Å, or 7.1% of its energy of -1.67 eV). At 24 test geometries of 12 pairs, a much finer grid, exact integrals on the same density, and dropping fewer nearly dependent functions each moved r²SCAN's repulsion by at most 0.004 eV, and at most 0.7%.", "lab_check": "This sort of pair hasn't been checked against measurements, which we have only for pairs of noble gases. Pairs of noble gases missed our check against 26 curves of 14 pairs, which were fitted to the scattering of fast beams between 1954 and 1974, and mostly come from one review (Leonas, Sov. Phys. Usp. 15, 266 (1973)). At the middles of those curves, from 0.4 to 78 eV, r²SCAN's closest approach is off by a mean 5.4% (the mark was 5%, the signed mean is +3.7% and the worst 13%), CCSD(T)'s by 5.4% and the ZBL formula's by 9.7%. In its changes between pairs, of a mean 0.61 Å, r²SCAN is off by 21% (the mark was a third), with the right sign in 219 of the 222 over 0.1 Å.", "doubts": ["Some of these results are doubtful; see the notes after them."], "free_atoms_in_r²SCAN": {"Sc": {"spin": 1, "highest_filled_level_eV": -3.69}, "Pd": {"spin": 0, "highest_filled_level_eV": -4.03, "spin_in_other_methods": {"Hartree–Fock": 2}}}, "energies_eV": [{"distance_Å": 0.25, "r²SCAN": 9973.5, "LDA": 9950.6, "PBE0": 9968.9, "ωB97M-V": 9974.9, "Hartree–Fock": 9984.4, "ZBL": 10062.0, "Kr–C": 9857.0, "Molière": 9872.4}, {"distance_Å": 0.3, "r²SCAN": 6626.8, "LDA": 6607.1, "PBE0": 6624.0, "ωB97M-V": 6628.7, "Hartree–Fock": 6642.0, "MP2": 6635.9, "CCSD(T)": 6637.2, "ZBL": 6521.2, "Kr–C": 6428.3, "Molière": 6669.9}, {"distance_Å": 0.35, "r²SCAN": 4446.2, "LDA": 4430.7, "PBE0": 4444.2, "ωB97M-V": 4447.9, "Hartree–Fock": 4457.0, "MP2": 4451.5, "CCSD(T)": 4452.8, "ZBL": 4411.8, "Kr–C": 4365.9, "Molière": 4715.7}, {"distance_Å": 0.4, "r²SCAN": 3106.5, "LDA": 3094.0, "PBE0": 3105.4, "ωB97M-V": 3108.3, "Hartree–Fock": 3115.8, "MP2": 3110.4, "CCSD(T)": 3111.7, "ZBL": 3086.4, "Kr–C": 3058.6, "Molière": 3442.3}, {"distance_Å": 0.45, "r²SCAN": 2240.0, "LDA": 2228.9, "PBE0": 2239.3, "ωB97M-V": 2242.0, "Hartree–Fock": 2248.2, "MP2": 2243.5, "CCSD(T)": 2244.8, "ZBL": 2218.3, "Kr–C": 2196.7, "Molière": 2571.3}, {"distance_Å": 0.5, "r²SCAN": 1654.4, "LDA": 1644.9, "PBE0": 1653.7, "ωB97M-V": 1656.5, "Hartree–Fock": 1661.6, "MP2": 1658.1, "CCSD(T)": 1658.9, "ZBL": 1629.8, "Kr–C": 1610.6, "Molière": 1953.6}, {"distance_Å": 0.6, "r²SCAN": 952.8, "LDA": 945.8, "PBE0": 952.7, "ωB97M-V": 955.0, "Hartree–Fock": 958.9, "MP2": 955.5, "CCSD(T)": 956.5, "ZBL": 926.6, "Kr–C": 910.1, "Molière": 1169.0}, {"distance_Å": 0.7, "r²SCAN": 539.3, "LDA": 533.8, "PBE0": 538.9, "ωB97M-V": 540.7, "Hartree–Fock": 543.8, "MP2": 540.2, "CCSD(T)": 541.2, "ZBL": 555.1, "Kr–C": 541.6, "Molière": 722.8}, {"distance_Å": 0.8, "r²SCAN": 309.1, "LDA": 305.0, "PBE0": 309.1, "ωB97M-V": 310.6, "Hartree–Fock": 313.1, "MP2": 309.7, "CCSD(T)": 310.6, "ZBL": 345.7, "Kr–C": 335.1, "Molière": 457.1}, {"distance_Å": 0.9, "r²SCAN": 183.1, "LDA": 180.0, "PBE0": 183.4, "ωB97M-V": 184.7, "Hartree–Fock": 187.3, "MP2": 183.6, "CCSD(T)": 184.7, "ZBL": 221.8, "Kr–C": 213.6, "Molière": 293.8}, {"distance_Å": 1.0, "r²SCAN": 111.3, "LDA": 108.8, "PBE0": 111.8, "ωB97M-V": 113.0, "Hartree–Fock": 115.7, "MP2": 111.6, "CCSD(T)": 112.8, "ZBL": 145.9, "Kr–C": 139.2, "Molière": 191.3}, {"distance_Å": 1.1, "r²SCAN": 68.19, "LDA": 65.95, "PBE0": 68.76, "ωB97M-V": 69.93, "Hartree–Fock": 72.76, "MP2": 68.34, "CCSD(T)": 69.62, "ZBL": 97.99, "Kr–C": 92.26, "Molière": 125.8}, {"distance_Å": 1.2, "r²SCAN": 41.29, "LDA": 39.24, "PBE0": 41.95, "ωB97M-V": 43.06, "Hartree–Fock": 45.98, "MP2": 41.35, "CCSD(T)": 42.63, "ZBL": 67.05, "Kr–C": 61.97, "Molière": 83.43}, {"distance_Å": 1.3, "r²SCAN": 24.27, "LDA": 22.39, "PBE0": 25.03, "ωB97M-V": 26.09, "Hartree–Fock": 28.99, "MP2": 23.99, "CCSD(T)": 25.49, "ZBL": 46.65, "Kr–C": 42.07, "Molière": 55.72}, {"distance_Å": 1.4, "r²SCAN": 13.43, "LDA": 11.62, "PBE0": 14.22, "ωB97M-V": 15.21, "Hartree–Fock": 18.19, "MP2": 12.94, "CCSD(T)": 14.47, "ZBL": 32.96, "Kr–C": 28.79, "Molière": 37.43}, {"distance_Å": 1.5, "r²SCAN": 6.577, "LDA": 4.91, "PBE0": 7.436, "ωB97M-V": 8.389, "Hartree–Fock": 11.31, "MP2": 6.114, "CCSD(T)": 7.546, "ZBL": 23.61, "Kr–C": 19.84, "Molière": 25.28}, {"distance_Å": 1.6, "r²SCAN": 2.353, "LDA": 0.81, "PBE0": 3.258, "ωB97M-V": 4.184, "Hartree–Fock": 6.977, "MP2": 2.02, "CCSD(T)": 3.252, "ZBL": 17.14, "Kr–C": 13.75, "Molière": 17.14}, {"distance_Å": 1.8, "r²SCAN": -1.714, "LDA": -3.066, "PBE0": -0.775, "ωB97M-V": 0.116, "Hartree–Fock": 2.604, "MP2": -1.792, "CCSD(T)": -0.934, "ZBL": 9.348, "Kr–C": 6.689, "Molière": 7.976}, {"distance_Å": 2.0, "r²SCAN": -2.987, "LDA": -4.21, "PBE0": -2.069, "ωB97M-V": -1.244, "Hartree–Fock": 0.619, "MP2": -2.854, "CCSD(T)": -2.282, "ZBL": 5.302, "Kr–C": 3.3, "Molière": 3.757}], "closest_approach": {"about": "The turning point of a head-on collision with that energy in the centre-of-mass frame, by interpolating each method's energies.", "values": [{"energy_eV": 1, "distance_Å": {"r²SCAN": 1.647, "LDA": 1.594, "PBE0": 1.685, "ωB97M-V": 1.734, "Hartree–Fock": 1.94, "MP2": 1.636, "CCSD(T)": 1.681, "ZBL": 2.654, "Kr–C": 2.345, "Molière": 2.358}, "formulas'_errors_in_%_of_r²SCAN's_distance": {"ZBL": 61.2, "Kr–C": 42.4, "Molière": 43.2}, "of_the_methods_but_Hartree–Fock": {"spread_in_%_of_r²SCAN's_distance": 8.5, "against_ZBL": "all stop the atoms closer together"}}, {"energy_eV": 3, "distance_Å": {"r²SCAN": 1.581, "LDA": 1.54, "PBE0": 1.608, "ωB97M-V": 1.64, "Hartree–Fock": 1.775, "MP2": 1.57, "CCSD(T)": 1.608, "ZBL": 2.213, "Kr–C": 2.027, "Molière": 2.06}, "formulas'_errors_in_%_of_r²SCAN's_distance": {"ZBL": 40.0, "Kr–C": 28.3, "Molière": 30.3}, "of_the_methods_but_Hartree–Fock": {"spread_in_%_of_r²SCAN's_distance": 6.3, "against_ZBL": "all stop the atoms closer together"}}, {"energy_eV": 10, "distance_Å": {"r²SCAN": 1.444, "LDA": 1.42, "PBE0": 1.456, "ωB97M-V": 1.472, "Hartree–Fock": 1.526, "MP2": 1.437, "CCSD(T)": 1.459, "ZBL": 1.777, "Kr–C": 1.688, "Molière": 1.741}, "formulas'_errors_in_%_of_r²SCAN's_distance": {"ZBL": 23.1, "Kr–C": 16.9, "Molière": 20.5}, "of_the_methods_but_Hartree–Fock": {"spread_in_%_of_r²SCAN's_distance": 3.6, "against_ZBL": "all stop the atoms closer together"}}, {"energy_eV": 30, "distance_Å": {"r²SCAN": 1.261, "LDA": 1.249, "PBE0": 1.266, "ωB97M-V": 1.273, "Hartree–Fock": 1.293, "MP2": 1.26, "CCSD(T)": 1.269, "ZBL": 1.428, "Kr–C": 1.389, "Molière": 1.456}, "formulas'_errors_in_%_of_r²SCAN's_distance": {"ZBL": 13.2, "Kr–C": 10.2, "Molière": 15.5}, "of_the_methods_but_Hartree–Fock": {"spread_in_%_of_r²SCAN's_distance": 1.9, "against_ZBL": "all stop the atoms closer together"}}, {"energy_eV": 100, "distance_Å": {"r²SCAN": 1.022, "LDA": 1.017, "PBE0": 1.023, "ωB97M-V": 1.025, "Hartree–Fock": 1.031, "MP2": 1.022, "CCSD(T)": 1.025, "ZBL": 1.095, "Kr–C": 1.08, "Molière": 1.156}, "formulas'_errors_in_%_of_r²SCAN's_distance": {"ZBL": 7.1, "Kr–C": 5.7, "Molière": 13.1}, "of_the_methods_but_Hartree–Fock": {"spread_in_%_of_r²SCAN's_distance": 0.8, "against_ZBL": "all stop the atoms closer together"}}, {"energy_eV": 300, "distance_Å": {"r²SCAN": 0.806, "LDA": 0.803, "PBE0": 0.806, "ωB97M-V": 0.806, "Hartree–Fock": 0.808, "MP2": 0.806, "CCSD(T)": 0.807, "ZBL": 0.831, "Kr–C": 0.824, "Molière": 0.895}, "formulas'_errors_in_%_of_r²SCAN's_distance": {"ZBL": 3.2, "Kr–C": 2.3, "Molière": 11.1}, "of_the_methods_but_Hartree–Fock": {"spread_in_%_of_r²SCAN's_distance": 0.4, "against_ZBL": "all stop the atoms closer together"}}, {"energy_eV": 1000, "distance_Å": {"r²SCAN": 0.591, "LDA": 0.59, "PBE0": 0.591, "ωB97M-V": 0.592, "Hartree–Fock": 0.592, "MP2": 0.592, "CCSD(T)": 0.592, "ZBL": 0.586, "Kr–C": 0.583, "Molière": 0.632}, "formulas'_errors_in_%_of_r²SCAN's_distance": {"ZBL": -0.9, "Kr–C": -1.4, "Molière": 6.9}, "of_the_methods_but_Hartree–Fock": {"spread_in_%_of_r²SCAN's_distance": 0.3, "against_ZBL": "all stop the atoms farther apart"}}, {"energy_eV": 3000, "distance_Å": {"r²SCAN": 0.4051, "LDA": 0.4045, "PBE0": 0.4051, "ωB97M-V": 0.4052, "Hartree–Fock": 0.4056, "MP2": 0.4053, "CCSD(T)": 0.4054, "ZBL": 0.4042, "Kr–C": 0.4028, "Molière": 0.4232}, "formulas'_errors_in_%_of_r²SCAN's_distance": {"ZBL": -0.2, "Kr–C": -0.6, "Molière": 4.4}, "of_the_methods_but_Hartree–Fock": {"spread_in_%_of_r²SCAN's_distance": 0.2, "against_ZBL": "all stop the atoms farther apart"}}]}, "momentum_transfer_cross_section": {"about": "The classical scattering integral of 1 − cos θ over the impact area, at that energy in the centre-of-mass frame, by our own quadrature. A calculated curve counts only where it's positive, so the pair's attraction is left out. The nuclear stopping is the energy that the moving atom loses to one at rest, integrated over the impact area, and so is that area times half its loss in a head-on collision. It's for the elements' mean masses, and leaves out electronic stopping.", "values": [{"energy_eV": 100, "area_Å²": {"r²SCAN": 3.79, "LDA": 3.75, "PBE0": 3.8, "ωB97M-V": 3.82, "MP2": 3.8, "CCSD(T)": 3.82, "ZBL": 4.43, "Kr–C": 4.29, "Molière": 4.84}, "formulas'_errors_in_%_of_r²SCAN's_area": {"ZBL": 16.7, "Kr–C": 13.1, "Molière": 27.7}, "nuclear_stopping": {"Sc on Pd": {"energy_in_the_laboratory_eV": 142, "eV_Å²": {"r²SCAN": 225.0, "ZBL": 263.0}}, "Pd on Sc": {"energy_in_the_laboratory_eV": 337, "eV_Å²": {"r²SCAN": 533.0, "ZBL": 622.0}}}}, {"energy_eV": 300, "area_Å²": {"r²SCAN": 2.41, "LDA": 2.4, "PBE0": 2.41, "ωB97M-V": 2.42, "MP2": 2.42, "CCSD(T)": 2.42, "ZBL": 2.63, "Kr–C": 2.58, "Molière": 3.01}, "formulas'_errors_in_%_of_r²SCAN's_area": {"ZBL": 8.8, "Kr–C": 6.8, "Molière": 24.8}, "nuclear_stopping": {"Sc on Pd": {"energy_in_the_laboratory_eV": 427, "eV_Å²": {"r²SCAN": 430.0, "ZBL": 468.0}}, "Pd on Sc": {"energy_in_the_laboratory_eV": 1010, "eV_Å²": {"r²SCAN": 1020.0, "ZBL": 1110.0}}}}, {"energy_eV": 1000, "area_Å²": {"r²SCAN": 1.35, "LDA": 1.35, "PBE0": 1.35, "ωB97M-V": 1.35, "MP2": 1.36, "CCSD(T)": 1.36, "ZBL": 1.36, "Kr–C": 1.34, "Molière": 1.59}, "formulas'_errors_in_%_of_r²SCAN's_area": {"ZBL": 0.4, "Kr–C": -0.8, "Molière": 17.6}, "nuclear_stopping": {"Sc on Pd": {"energy_in_the_laboratory_eV": 1422, "eV_Å²": {"r²SCAN": 804.0, "ZBL": 807.0}}, "Pd on Sc": {"energy_in_the_laboratory_eV": 3367, "eV_Å²": {"r²SCAN": 1900.0, "ZBL": 1910.0}}}}, {"energy_eV": 3000, "area_Å²": {"r²SCAN": 0.688, "LDA": 0.686, "PBE0": 0.688, "ωB97M-V": 0.688, "MP2": 0.689, "CCSD(T)": 0.689, "ZBL": 0.678, "Kr–C": 0.673, "Molière": 0.77}, "formulas'_errors_in_%_of_r²SCAN's_area": {"ZBL": -1.5, "Kr–C": -2.2, "Molière": 12.0}, "nuclear_stopping": {"Sc on Pd": {"energy_in_the_laboratory_eV": 4267, "eV_Å²": {"r²SCAN": 1230.0, "ZBL": 1210.0}}, "Pd on Sc": {"energy_in_the_laboratory_eV": 10102, "eV_Å²": {"r²SCAN": 2900.0, "ZBL": 2860.0}}}}]}, "electronic_states": {"about": "In r²SCAN. The screening is the energy as a share of the bare nuclei's repulsion. The spin is the excess of electrons with one spin over those with the other, or 2S. Where S² is well over S(S + 1), the determinant mixes several spin states, and its spin needn't be the true ground state's. Other methods' spins are given where their lowest configuration's differs. A dipole is positive if the second atom's end is. The next configuration's energy is over the lowest's, and is given only where one that was run lies within 1 eV. It has to differ in its numbers of σ, π, δ or φ electrons, or of doubly filled orbitals.", "values": [{"distance_Å": 0.25, "screening": 0.179, "electrons": "27 σ, 28 π, 12 δ", "spin": 1, "S²": 0.76, "highest_filled_level_eV": -3.99, "dipole_D": 0.98, "starts_tried": 5}, {"distance_Å": 0.3, "screening": 0.143, "electrons": "27 σ, 28 π, 12 δ", "spin": 1, "S²": 0.75, "highest_filled_level_eV": -6.66, "dipole_D": -0.16, "starts_tried": 8}, {"distance_Å": 0.35, "screening": 0.112, "electrons": "27 σ, 28 π, 12 δ", "spin": 1, "S²": 0.75, "highest_filled_level_eV": -6.15, "dipole_D": -1.46, "starts_tried": 9}, {"distance_Å": 0.4, "screening": 0.0893, "electrons": "28 σ, 28 π, 11 δ", "spin": 1, "S²": 0.75, "highest_filled_level_eV": -5.09, "dipole_D": -3.6, "starts_tried": 13}, {"distance_Å": 0.45, "screening": 0.0725, "electrons": "28 σ, 28 π, 11 δ", "spin": 1, "S²": 0.75, "highest_filled_level_eV": -2.05, "dipole_D": -4.83, "spin_in_other_methods": {"Hartree–Fock": 3}, "next_configuration_eV": 0.89, "starts_tried": 19}, {"distance_Å": 0.5, "screening": 0.0595, "electrons": "28 σ, 29 π, 10 δ", "spin": 3, "S²": 3.76, "highest_filled_level_eV": -2.55, "dipole_D": -3.45, "next_configuration_eV": 0.41, "starts_tried": 21}, {"distance_Å": 0.6, "screening": 0.0411, "electrons": "29 σ, 29 π, 9 δ", "spin": 3, "S²": 3.76, "highest_filled_level_eV": -2.87, "dipole_D": -3.88, "next_configuration_eV": 0.39, "starts_tried": 24}, {"distance_Å": 0.7, "screening": 0.0271, "electrons": "30 σ, 29 π, 8 δ", "spin": 1, "S²": 0.77, "highest_filled_level_eV": -2.74, "dipole_D": -2.44, "starts_tried": 13}, {"distance_Å": 0.8, "screening": 0.0178, "electrons": "30 σ, 29 π, 8 δ", "spin": 1, "S²": 0.76, "highest_filled_level_eV": -2.76, "dipole_D": -2.49, "starts_tried": 11}, {"distance_Å": 0.9, "screening": 0.0118, "electrons": "30 σ, 29 π, 8 δ", "spin": 1, "S²": 0.76, "highest_filled_level_eV": -2.89, "dipole_D": -3.15, "next_configuration_eV": 1.0, "starts_tried": 13}, {"distance_Å": 1.0, "screening": 0.008, "electrons": "30 σ, 29 π, 8 δ", "spin": 1, "S²": 0.77, "highest_filled_level_eV": -3.0, "dipole_D": -3.86, "next_configuration_eV": 0.88, "starts_tried": 14}, {"distance_Å": 1.1, "screening": 0.00539, "electrons": "30 σ, 29 π, 8 δ", "spin": 1, "S²": 0.77, "highest_filled_level_eV": -3.05, "dipole_D": -4.31, "next_configuration_eV": 0.66, "starts_tried": 14}, {"distance_Å": 1.2, "screening": 0.00356, "electrons": "30 σ, 29 π, 8 δ", "spin": 1, "S²": 0.77, "highest_filled_level_eV": -3.04, "dipole_D": -4.39, "next_configuration_eV": 0.38, "starts_tried": 18}, {"distance_Å": 1.3, "screening": 0.00227, "electrons": "30 σ, 29 π, 8 δ", "spin": 1, "S²": 0.77, "highest_filled_level_eV": -2.99, "dipole_D": -4.2, "next_configuration_eV": 0.1, "starts_tried": 19}, {"distance_Å": 1.4, "screening": 0.00135, "electrons": "31 σ, 28 π, 8 δ", "spin": 1, "S²": 0.76, "highest_filled_level_eV": -3.2, "dipole_D": -0.86, "next_configuration_eV": 0.15, "starts_tried": 19}, {"distance_Å": 1.5, "screening": 0.000709, "electrons": "31 σ, 28 π, 8 δ", "spin": 1, "S²": 0.76, "highest_filled_level_eV": -3.27, "dipole_D": -1.02, "next_configuration_eV": 0.37, "starts_tried": 19}, {"distance_Å": 1.6, "screening": 0.000271, "electrons": "31 σ, 28 π, 8 δ", "spin": 1, "S²": 0.76, "highest_filled_level_eV": -3.33, "dipole_D": -1.14, "next_configuration_eV": 0.55, "starts_tried": 14}, {"distance_Å": 1.8, "screening": -0.000222, "electrons": "31 σ, 28 π, 8 δ", "spin": 1, "S²": 0.77, "highest_filled_level_eV": -3.45, "dipole_D": -1.43, "next_configuration_eV": 0.34, "starts_tried": 18}, {"distance_Å": 2.0, "screening": -0.000429, "electrons": "31 σ, 28 π, 8 δ", "spin": 1, "S²": 0.77, "highest_filled_level_eV": -3.54, "dipole_D": -1.86, "next_configuration_eV": 0.13, "starts_tried": 18}]}, "convergence_with_the_basis": [{"distance_Å": 0.4, "r²SCAN_eV": {"double_zeta": 3139.7, "triple_zeta": 3106.5, "quadruple_zeta": 3103.0}, "triple_over_quadruple_in_%": 0.1}, {"distance_Å": 0.8, "r²SCAN_eV": {"double_zeta": 316.9, "triple_zeta": 309.1, "quadruple_zeta": 308.1}, "triple_over_quadruple_in_%": 0.3}, {"distance_Å": 1.3, "r²SCAN_eV": {"double_zeta": 25.82, "triple_zeta": 24.27, "quadruple_zeta": 24.14}, "triple_over_quadruple_in_%": 0.5}, {"distance_Å": 1.6, "r²SCAN_eV": {"double_zeta": 2.775, "triple_zeta": 2.353, "quadruple_zeta": 2.313}, "triple_over_quadruple_in_%": 1.7}], "against_VASP": {"about": "How close VASP's PAW files can come. These are other runs than those above: r²SCAN without spin and with Fermi smearing of 0.3 eV, for the pair and its atoms, so that both codes treat spin and occupations alike. The values are free energies. VASP had its PBE-made files, a cubic box of 11 Å and the stated cutoff. Its error is against PySCF with all electrons, and includes those of its frozen cores, its overlapping spheres, its cutoff and its box, and that of PySCF's basis. The box's reached 3.5% in tests with Cs, at 3 eV. VASP's error is given as a percentage only where the all-electron repulsion is over 3 eV. A null is a run that didn't converge or finish, as VASP's may not where its spheres overlap far.", "values": [{"distance_Å": 0.9, "all_electrons_eV": 183.2, "VASP_eV": {"Sc and Pd at 400 eV": 20.24, "Sc_sv and Pd_pv at 400 eV": 276.7, "Sc_sv_GW and Pd_sv_GW at 900 eV": 220.9}, "error_in_%": {"Sc and Pd at 400 eV": -89.0, "Sc_sv and Pd_pv at 400 eV": 51.1, "Sc_sv_GW and Pd_sv_GW at 900 eV": 20.6}}, {"distance_Å": 1.0, "all_electrons_eV": 111.4, "VASP_eV": {"Sc and Pd at 400 eV": 10.3, "Sc_sv and Pd_pv at 400 eV": 169.5, "Sc_sv_GW and Pd_sv_GW at 900 eV": 129.1}, "error_in_%": {"Sc and Pd at 400 eV": -90.8, "Sc_sv and Pd_pv at 400 eV": 52.2, "Sc_sv_GW and Pd_sv_GW at 900 eV": 16.0}}, {"distance_Å": 1.1, "all_electrons_eV": 68.21, "VASP_eV": {"Sc and Pd at 400 eV": 4.014, "Sc_sv and Pd_pv at 400 eV": 101.9, "Sc_sv_GW and Pd_sv_GW at 900 eV": 75.37}, "error_in_%": {"Sc and Pd at 400 eV": -94.1, "Sc_sv and Pd_pv at 400 eV": 49.4, "Sc_sv_GW and Pd_sv_GW at 900 eV": 10.5}}, {"distance_Å": 1.2, "all_electrons_eV": 41.26, "VASP_eV": {"Sc and Pd at 400 eV": 0.8, "Sc_sv and Pd_pv at 400 eV": 59.94, "Sc_sv_GW and Pd_sv_GW at 900 eV": 44.14}, "error_in_%": {"Sc and Pd at 400 eV": -98.1, "Sc_sv and Pd_pv at 400 eV": 45.3, "Sc_sv_GW and Pd_sv_GW at 900 eV": 7.0}}, {"distance_Å": 1.3, "all_electrons_eV": 24.15, "VASP_eV": {"Sc and Pd at 400 eV": -0.51, "Sc_sv and Pd_pv at 400 eV": 34.29, "Sc_sv_GW and Pd_sv_GW at 900 eV": 25.27}, "error_in_%": {"Sc and Pd at 400 eV": -102.1, "Sc_sv and Pd_pv at 400 eV": 42.0, "Sc_sv_GW and Pd_sv_GW at 900 eV": 4.6}}, {"distance_Å": 1.4, "all_electrons_eV": 13.32, "VASP_eV": {"Sc and Pd at 400 eV": -0.947, "Sc_sv and Pd_pv at 400 eV": 18.85, "Sc_sv_GW and Pd_sv_GW at 900 eV": 13.65}, "error_in_%": {"Sc and Pd at 400 eV": -107.1, "Sc_sv and Pd_pv at 400 eV": 41.5, "Sc_sv_GW and Pd_sv_GW at 900 eV": 2.5}}, {"distance_Å": 1.5, "all_electrons_eV": 6.531, "VASP_eV": {"Sc and Pd at 400 eV": -1.279, "Sc_sv and Pd_pv at 400 eV": 9.633, "Sc_sv_GW and Pd_sv_GW at 900 eV": 6.57}, "error_in_%": {"Sc and Pd at 400 eV": -119.6, "Sc_sv and Pd_pv at 400 eV": 47.5, "Sc_sv_GW and Pd_sv_GW at 900 eV": 0.6}}, {"distance_Å": 1.6, "all_electrons_eV": 2.333, "VASP_eV": {"Sc and Pd at 400 eV": -1.738, "Sc_sv and Pd_pv at 400 eV": 4.133, "Sc_sv_GW and Pd_sv_GW at 900 eV": 2.302}}, {"distance_Å": 1.8, "all_electrons_eV": -1.748, "VASP_eV": {"Sc and Pd at 400 eV": -2.962, "Sc_sv and Pd_pv at 400 eV": -1.147, "Sc_sv_GW and Pd_sv_GW at 900 eV": -1.768}}, {"distance_Å": 2.0, "all_electrons_eV": -3.087, "VASP_eV": {"Sc and Pd at 400 eV": -3.585, "Sc_sv and Pd_pv at 400 eV": -2.91, "Sc_sv_GW and Pd_sv_GW at 900 eV": -3.094}}, {"distance_Å": 2.2, "all_electrons_eV": -3.314, "VASP_eV": {"Sc and Pd at 400 eV": -3.556, "Sc_sv and Pd_pv at 400 eV": -3.264, "Sc_sv_GW and Pd_sv_GW at 900 eV": -3.314}}]}, "notes_on_the_results": {"doubts": ["At 1.4 Å MP2 is over 1.5 eV and over 10% from CCSD(T), so its second order isn't enough there."]}, "run_times": ["a free atom's levels in PySCF, in r²SCAN and then Hartree–Fock, to choose its frozen core, 2 runs (1 atoms): 4 to 15 s each on 16 vCPUs (AMD EPYC).", "all-electron runs of a free atom in PySCF: a search of its configurations in r²SCAN, and then LDA, PBE0, ωB97M-V, Hartree–Fock, MP2 and CCSD(T), 2 runs (1 atoms): 42 to 96 s each on 16 vCPUs (AMD EPYC).", "all-electron runs of the pair at each distance in PySCF: a search of its configurations in r²SCAN, and then LDA, PBE0, ωB97M-V, Hartree–Fock, MP2 and CCSD(T) (2 atoms): 4,028 s on 32 vCPUs (AMD EPYC).", "a search of the pair's configurations, in all-electron Hartree–Fock in PySCF (2 atoms): 1,336 s on 16 vCPUs (AMD EPYC).", "all-electron runs of a free atom in PySCF, from each high-spin filling of its s and d orbitals: r²SCAN, LDA, PBE0, ωB97M-V, Hartree–Fock, MP2 and CCSD(T), 2 runs (1 atoms): 57 to 70 s each on 16 vCPUs (AMD EPYC).", "all-electron r²SCAN single points without spin in PySCF, of the pair and its atoms (2 atoms): 182 s on 16 vCPUs (AMD EPYC)."]}